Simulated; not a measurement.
{"formula": "Mg5SeS4", "space_group": "I4/mmm", "property": "point defect", "of": {"defect": "Se vacancy"}, "method": {"name": "HSE06 supercell at one k-point, with the atoms held where r²SCAN left them after a search in PBEsol, and corrected for its size", "program": "VASP 6.6.1, with our DFT code for the band gap and the permittivities, and pydefect 0.10.1 for the correction", "known_error": "Seven anion vacancies' levels were 0.5 eV from measured ones on average."}, "notes": ["Charges from +2 to 0 were calculated, in a supercell of 90 atoms whose images lie 11.2 Å apart. There, at one mean-value k-point, away from Γ, VASP relaxed seven defect structures with PBEsol, and then, with r²SCAN, the best at each charge that the defect held. A relaxation stops, often at its first step in the second functional, once it is predicted to gain under 4 meV more in the first or 8 meV in the second, and that gain is counted. One that runs out of steps may have up to 50 meV left. The size correction (after Kumagai and Oba) uses a static permittivity of 15.5 to 15.9 by axis.", "The remaining notes are on the crystal's structure and ground state.", "The gap in r²SCAN is typically 20 to 30% too narrow, by our tests."], "caution": "Some of these results are doubtful; see the notes after them.", "structure": {"cell": {"a": 3.722, "c": 26.274}, "sites": [["Mg", "2a", 0, 0, 0], ["Mg", "4e", 0, 0, 0.2003], ["Mg", "4e", 0, 0, 0.3964], ["Se", "2b", 0, 0, 0.5], ["S", "4e", 0, 0, 0.1018], ["S", "4e", 0, 0, 0.2989]], "relaxed_in": "r²SCAN", "starting_structure": "a calculated one from the Alexandria database"}, "values": {"host_band_gap_eV": 3.51, "stable_charges": [2, 1, 0], "further_charges_may_be_stable": true, "transition_levels": [{"charges": "+2/+1", "above_valence_band_eV": 1.88, "below_conduction_band_eV": 1.64}, {"charges": "+1/0", "above_valence_band_eV": 2.21, "below_conduction_band_eV": 1.3}]}, "ground_state": {"method": "r²SCAN", "program": "our DFT code", "energy_above_hull_meV_per_atom": 13, "magnetic_order": "none"}, "notes_on_the_results": {"notes": ["VASP then ran HSE06 on three of the defect's structures and on the perfect cell, with the atoms held. Those are the states that were stable in r²SCAN or might become so, and the hybrid hasn't tested any other charge. The valence-band top is the perfect cell's highest level, moved by r²SCAN's step from its k-point to the true top, and the gap of 3.5 eV is HSE06's by our DFT code.", "As the Fermi level rises through the gap, the defect's charge goes from +2 to +1, then 0. (+2/+1) lies 1.88 eV above the valence-band top and 1.64 eV below the conduction-band bottom. (+1/0) lies 2.21 eV above the valence-band top and 1.30 eV below the conduction-band bottom. No negative state was found to be stable in the gap.", "Counting from the valence-band top, the study from r²SCAN's energies, in the same gap, has (+2/+1) at 1.93 eV; (+1/0) at 2.34 eV.", "At a charge of +2, its 6 nearest Mg (at first 2.63 to 2.72 Å away) move about 0.2 Å outwards. At a charge of +1, with one unpaired electron, its 6 nearest Mg (at first 2.63 to 2.72 Å away) move about 0.05 Å outwards. At a charge of 0, its 6 nearest Mg (at first 2.63 to 2.72 Å away) move about 0.15 Å inwards.", "No run was made at a negative charge, since the search stops where PBEsol shows no level of the defect's own for more electrons, so such a state isn't ruled out.", "The study in r²SCAN has these doubts, which the hybrid hasn't tested. With the Fermi level at the valence-band top, S on Se's site and a distant vacancy of S together cost 0.6 eV less, so there this vacancy may turn into such a pair.", "HSE06 often makes so wide a gap too narrow, by a few tenths of an eV or, in the widest, by over 2 eV, so levels may lie further from one edge or both than is given, and one just inside the true gap may be missed."]}, "run_times": {"this_property": ["Our DFT code, r²SCAN single point (10 atoms, 49 k-points): 6 s on 4 vCPUs (AMD EPYC).", "Our DFT code, HSE06 single point with band energies (10 atoms, 25 k-points, bands at 4 k-points): 22 s on 16 vCPUs (AMD EPYC).", "Our DFT code, r²SCAN single point with band energies (10 atoms, 144 k-points, bands at 4 k-points): 6 s on 4 vCPUs (AMD EPYC).", "Our DFT code, r²SCAN DFPT Γ-point phonons, permittivity and Born charges with their ground state (10 atoms, 49 k-points, further k-points of its own for the field's response): 23 s on 16 vCPUs (Intel Xeon).", "pydefect, finite-size charge corrections, 8 runs: 2 to 3 s each on 4 vCPUs, summing to 17 s.", "Its runs, timed or not, include those on the perfect crystal, and the semilocal search for the defect's structures."]}}